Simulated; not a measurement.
{"property": "capture of carriers at a defect's level", "host": "germanium", "formula": "Ge", "space_group": "Fd-3m", "defect": "Al on a site of Ge next to a vacancy of Ge", "symbol": "Al_Ge–v_Ge", "level": "(-2/-3)", "method": "Every value is calculated by DFT, and not measured, in a plane-wave PAW program. The cell has 216 sites, on the measured lattice (at 298 K, doi:10.1107/S0021889875010965). Each charge's start came from a search of many sites, shapes and spins in r²SCAN and HSE06, on an earlier build. HSE06 relaxed those starts. To find two states that a downhill path joins, one charge's structure is then given the other charge and relaxed. There is no spin–orbit coupling, dispersion term, vibrational entropy or narrowing of the gap by vibrations.", "no_result_in_HSE06": "Al_Ge–v_Ge(-2) has a carrier that is spread over the cell. When the lowest Al_Ge–v_Ge(-3) was given a hole, a carrier stayed spread over the cell as it relaxed. No two localised states with their level in the gap were obtained. So it has no curves, which doesn't show that the real defect lacks this level.", "run_times": ["HSE06 relaxation and search for lower electronic states in the DFT code, 3 runs (215 atoms): 27 to 75 s each on one H200."]}